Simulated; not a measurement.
{"formula": "RbZnBr3", "space_group": "Cmc2_1", "property": "electric field gradients and quadrupole couplings", "method": {"name": "r²SCAN+rVV10", "program": "dft", "known_error": "In our tests on 74 crystals, 83 quadrupole couplings of various elements lay typically 10% from the measured ones, and within 25% four times in five, though small ones can be far off."}, "notes": ["The gradients are for atoms at rest. Vzz is the tensor's principal value of largest size. A coupling is the size of eQVzz/h, for the isotope's tabulated quadrupole moment Q (Stone, IAEA, INDC(NDS)-0833, 2021). A site's number counts its element's sites in the structure's order.", "The remaining notes are on the crystal's structure and ground state.", "The gap of a halide in r²SCAN+rVV10 is typically 25 to 35% too narrow, by our tests."], "caution": "The crystal's structure or ground state is in some doubt; see the notes after the results.", "structure": {"cell": {"a": 7.675, "b": 13.342, "c": 6.274}, "sites": [["Rb", "4a", 0, 0.1362, 0], ["Zn", "4a", 0, 0.4279, 0.1223], ["Br", "4a", 0, 0.3979, 0.5098], ["Br", "8b", 0.2314, 0.1412, 0.508]], "relaxed_in": "r²SCAN+rVV10", "starting_structure": "a calculated one from the Open Quantum Materials Database"}, "values": {"sites": {"Rb": {"Vzz_1e21_V_per_m2": 2.06, "asymmetry": 0.09, "isotope": "87Rb", "quadrupole_coupling_size_MHz": 6.66, "highest_NQR_line_MHz": 3.33}, "Zn": {"Vzz_1e21_V_per_m2": -3.62, "asymmetry": 0.4, "isotope": "67Zn", "quadrupole_coupling_size_MHz": 10.7, "highest_NQR_line_MHz": 3.11}, "Br1": {"Vzz_1e21_V_per_m2": -21.7, "asymmetry": 0.43, "Vzz_axis": "along a", "isotope": "79Br", "quadrupole_coupling_size_MHz": 162, "highest_NQR_line_MHz": 83.6}, "Br2": {"Vzz_1e21_V_per_m2": 22.9, "asymmetry": 0.17, "Vzz_axis": "towards a neighbouring Zn", "isotope": "79Br", "quadrupole_coupling_size_MHz": 171, "highest_NQR_line_MHz": 85.9}}}, "ground_state": {"method": "r²SCAN+rVV10", "program": "dft", "energy_above_hull_meV_per_atom": 9, "magnetic_order": "none"}, "notes_on_the_results": {"notes": ["By Löwdin's projections, Br1's p orbital along the axis of Vzz holds 1.96 electrons, and the two across it 1.82 each on average; Br2's p orbital along the axis of Vzz holds 1.78 electrons, and the two across it 1.95 each on average. These counts move charge from anions to cations, so they compare only between sites with like neighbours, and to about 0.03 electron. In our tests an imbalance of under 0.2 electron followed the gradient poorly.", "The remaining notes are on the crystal's structure and ground state.", "The crystal's relaxation moved far from the starting structure.", "The crystal's relaxation began in space group P2_1 with 10 atoms in the primitive cell, and ended within 0.03 Å of the higher symmetry of space group Cmc2_1."]}, "run_times": {"this_property": ["r²SCAN+rVV10 single point with electric field gradients (10 atoms, 120 k-points): 15 s on 16 vCPUs (Intel Xeon).", "r²SCAN+rVV10 single point (10 atoms, 120 k-points): 21 s on 16 vCPUs (Intel Xeon).", "Together these used 9.6 vCPU-minutes."]}}